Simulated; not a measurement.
{"material": "amorphous Sn₀.₈Hf₀.₂O₁.₂₂N₀.₅₂ on GaN", "family": "amorphous insulators on GaN and silicon carbide", "design": {"channel": "GaN", "host": "Sn", "guest": "Hf", "share": 0.2, "nitrogen": 0.3}, "what": "one periodic stack of amorphous Sn₀.₈Hf₀.₂O₁.₂₂N₀.₅₂ and GaN(0001), with two interfaces", "formula": "Ga120Hf9Sn36H18N146O60", "method": "Quenched from the melt with the learned potential PET-MAD, and partly relaxed in r²SCAN with the channel's inner planes held. The barriers use this stack's line-up, HSE06 edges for the channel, and dielectric-dependent PBE0 edges for the vibrating glass. The channel is two mirrored halves, whose backs are capped with hydrogen and face each other across a gap.", "check_against_measurements": {"summary": "Barriers for holes were compared with 18 photoemission values from three groups, mostly of simple oxides on GaN. A change of insulator within one group's values was 0.63 eV off, against 1.03 eV for predicting no change, but among the metal oxides alone it was hardly better than predicting no change. Barriers for electrons failed the same check (1.6 eV off, no better than no change), and oxynitrides, the interface's own dipole and the other properties are unchecked.", "properties": {"barrier for holes": {"bar": "missed, with an error in a change of 0.63 eV, where 0.5 was allowed and predicting no change gives 1.03", "least_change_taken_as_resolved": "0.65 eV"}}, "failed": {"barrier for electrons": "an error in a change of 1.63 eV, against a bar of 0.50 and 1.60 for predicting no change"}}, "caveats": ["By our own rule, a cell is partly crystallised if its cations' strongest Bragg peak is over half a perfect crystal's. Glassy ones have 0.15 to 0.4 of it, and some lie between.", "The hybrid's gaps of these glasses can miss those of real films by about 2 eV either way. Silica's is 9.9 eV against a measured 8.9 (Afanas'ev and Stesmans, 2000), and MgO's barriers on GaN are 2.3 eV for holes and 0.1 for electrons, against a measured 1.2 and 2.8 (Supardan and colleagues, 2019)."], "caution": "Some of these results are doubtful; see the notes after them.", "quench_ps": 13.8, "partly_crystallised": false, "strongest_bragg_peak_of_the_cations": 0.373, "barriers_ev": {"electrons": -0.496, "holes": -0.22}, "r2scan_gap_at_one_k_point_ev": 0.246, "largest_force_left_ev_angstrom": 0.664, "structure_from_learned_potential": {"lattice_angstrom": [[9.567, 5.524, 0.0], [-9.567, 5.524, 0.0], [0.0, 0.0, 48.979]], "sites_fractional": [["Ga", 0.9993, 0.4988, 0.5717], ["Ga", 0.1687, 0.834, 0.5707], ["Ga", 0.9996, 0.0008, 0.5699], ["Ga", 0.1624, 0.33, 0.5736], ["Ga", 0.3302, 0.6648, 0.5732], ["Ga", 0.3338, 0.1675, 0.5717], ["Ga", 0.4992, 0.5005, 0.5731], ["Ga", 0.661, 0.8272, 0.5726], ["Ga", 0.4996, 0.9991, 0.5739], ["Ga", 0.6652, 0.3331, 0.5704], ["Ga", 0.8284, 0.662, 0.5714], ["Ga", 0.8308, 0.1642, 0.5709], ["N", 0.1654, 0.6652, 0.5598], ["N", 0.3354, 0.0013, 0.5598], ["N", 0.1676, 0.1678, 0.5593], ["N", 0.3298, 0.4982, 0.5607], ["N", 0.4959, 0.8317, 0.5602], ["N", 0.4999, 0.3346, 0.5593], ["N", 0.6638, 0.6652, 0.559], ["N", 0.8283, 0.996, 0.5599], ["N", 0.6642, 0.1648, 0.5597], ["N", 0.8329, 0.4971, 0.559], ["N", 0.9992, 0.8315, 0.5596], ["N", 0.9977, 0.3307, 0.5595], ["Ga", 0.1669, 0.6662, 0.5194], ["Ga", 0.3343, 0.0007, 0.5196], ["Ga", 0.1675, 0.1677, 0.5193], ["Ga", 0.333, 0.4998, 0.5202], ["Ga", 0.4992, 0.8331, 0.52], ["Ga", 0.4999, 0.3341, 0.5194], ["Ga", 0.6659, 0.6664, 0.5194], ["Ga", 0.832, 0.999, 0.5194], ["Ga", 0.6659, 0.166, 0.5194], ["Ga", 0.8336, 0.4997, 0.5191], ["Ga", 0.9998, 0.8327, 0.5193], ["Ga", 0.0004, 0.3331, 0.5195], ["N", 0.0, 0.5, 0.5068], ["N", 0.1667, 0.8333, 0.5068], ["N", 0.0, 0.0, 0.5068], ["N", 0.1667, 0.3333, 0.5068], ["N", 0.3333, 0.6667, 0.5068], ["N", 0.3333, 0.1667, 0.5068], ["N", 0.5, 0.5, 0.5068], ["N", 0.6667, 0.8333, 0.5068], ["N", 0.5, 0.0, 0.5068], ["N", 0.6667, 0.3333, 0.5068], ["N", 0.8333, 0.6667, 0.5068], ["N", 0.8333, 0.1667, 0.5068], ["Ga", 0.0, 0.5, 0.4668], ["Ga", 0.1667, 0.8333, 0.4668], ["Ga", 0.0, 0.0, 0.4668], ["Ga", 0.1667, 0.3333, 0.4668], ["Ga", 0.3333, 0.6667, 0.4668], ["Ga", 0.3333, 0.1667, 0.4668], ["Ga", 0.5, 0.5, 0.4668], ["Ga", 0.6667, 0.8333, 0.4668], ["Ga", 0.5, 0.0, 0.4668], ["Ga", 0.6667, 0.3333, 0.4668], ["Ga", 0.8333, 0.6667, 0.4668], ["Ga", 0.8333, 0.1667, 0.4668], ["N", 0.1667, 0.6667, 0.4537], ["N", 0.3333, 1.0, 0.4537], ["N", 0.1667, 0.1667, 0.4537], ["N", 0.3333, 0.5, 0.4537], ["N", 0.5, 0.8333, 0.4537], ["N", 0.5, 0.3333, 0.4537], ["N", 0.6667, 0.6667, 0.4537], ["N", 0.8333, 1.0, 0.4537], ["N", 0.6667, 0.1667, 0.4537], ["N", 0.8333, 0.5, 0.4537], ["N", 0.0, 0.8333, 0.4537], ["N", 1.0, 0.3333, 0.4537], ["Ga", 0.1667, 0.6667, 0.4138], ["Ga", 0.3333, 1.0, 0.4138], ["Ga", 0.1667, 0.1667, 0.4138], ["Ga", 0.3333, 0.5, 0.4138], ["Ga", 0.5, 0.8333, 0.4138], ["Ga", 0.5, 0.3333, 0.4138], ["Ga", 0.6667, 0.6667, 0.4138], ["Ga", 0.8333, 1.0, 0.4138], ["Ga", 0.6667, 0.1667, 0.4138], ["Ga", 0.8333, 0.5, 0.4138], ["Ga", 0.0, 0.8333, 0.4138], ["Ga", 1.0, 0.3333, 0.4138], ["N", 0.0, 0.5, 0.4007], ["N", 0.1667, 0.8333, 0.4007], ["N", 0.0, 0.0, 0.4007], ["N", 0.1667, 0.3333, 0.4007], ["N", 0.3333, 0.6667, 0.4007], ["N", 0.3333, 0.1667, 0.4007], ["N", 0.5, 0.5, 0.4007], ["N", 0.6667, 0.8333, 0.4007], ["N", 0.5, 0.0, 0.4007], ["N", 0.6667, 0.3333, 0.4007], ["N", 0.8333, 0.6667, 0.4007], ["N", 0.8333, 0.1667, 0.4007], ["Ga", 0.0, 0.5, 0.3607], ["Ga", 0.1667, 0.8333, 0.3607], ["Ga", 0.0, 0.0, 0.3607], ["Ga", 0.1667, 0.3333, 0.3607], ["Ga", 0.3333, 0.6667, 0.3607], ["Ga", 0.3333, 0.1667, 0.3607], ["Ga", 0.5, 0.5, 0.3607], ["Ga", 0.6667, 0.8333, 0.3607], ["Ga", 0.5, 0.0, 0.3607], ["Ga", 0.6667, 0.3333, 0.3607], ["Ga", 0.8333, 0.6667, 0.3607], ["Ga", 0.8333, 0.1667, 0.3607], ["N", 0.1667, 0.6667, 0.3477], ["N", 0.3333, 1.0, 0.3477], ["N", 0.1667, 0.1667, 0.3477], ["N", 0.3333, 0.5, 0.3477], ["N", 0.5, 0.8333, 0.3477], ["N", 0.5, 0.3333, 0.3477], ["N", 0.6667, 0.6667, 0.3477], ["N", 0.8333, 1.0, 0.3477], ["N", 0.6667, 0.1667, 0.3477], ["N", 0.8333, 0.5, 0.3477], ["N", 0.0, 0.8333, 0.3477], ["N", 1.0, 0.3333, 0.3477], ["H", 0.3333, 1.0, 0.3268], ["H", 0.1667, 0.1667, 0.3268], ["H", 0.3333, 0.5, 0.3268], ["H", 0.5, 0.8333, 0.3268], ["H", 0.6667, 0.6667, 0.3268], ["H", 0.6667, 0.1667, 0.3268], ["H", 0.8333, 0.5, 0.3268], ["H", 0.0, 0.8333, 0.3268], ["H", 1.0, 0.3333, 0.3268], ["Ga", 0.0016, 0.5048, 0.9982], ["Ga", 0.165, 0.8322, 0.9993], ["Ga", 0.9997, 0.0032, 0.0018], ["Ga", 0.1681, 0.3375, 0.0008], ["Ga", 0.3344, 0.6668, 0.9998], ["Ga", 0.3376, 0.1699, 0.0025], ["Ga", 0.5021, 0.5029, 0.9994], ["Ga", 0.6662, 0.8349, 0.9984], ["Ga", 0.5035, 0.9997, 0.9992], ["Ga", 0.6658, 0.3349, 0.9989], ["Ga", 0.835, 0.6693, 0.9989], ["Ga", 0.8326, 0.1674, 0.0004], ["N", 0.1658, 0.668, 0.0127], ["N", 0.3342, 0.9988, 0.0122], ["N", 0.1698, 0.1707, 0.0136], ["N", 0.3349, 0.5009, 0.0135], ["N", 0.4995, 0.8335, 0.0128], ["N", 0.5024, 0.3357, 0.0138], ["N", 0.6695, 0.6699, 0.0124], ["N", 0.833, 0.0023, 0.0134], ["N", 0.667, 0.1684, 0.0129], ["N", 0.8344, 0.5013, 0.0122], ["N", 0.0002, 0.8353, 0.0129], ["N", 0.9999, 0.337, 0.0123], ["Ga", 0.1664, 0.6665, 0.0526], ["Ga", 0.3336, 0.999, 0.0527], ["Ga", 0.1672, 0.1676, 0.0534], ["Ga", 0.3341, 0.5003, 0.053], ["Ga", 0.5002, 0.8333, 0.0526], ["Ga", 0.5012, 0.3345, 0.0532], ["Ga", 0.6673, 0.6674, 0.0523], ["Ga", 0.8325, 0.9999, 0.053], ["Ga", 0.6665, 0.1671, 0.0527], ["Ga", 0.8337, 0.5001, 0.0523], ["Ga", 0.9997, 0.8328, 0.0528], ["Ga", 0.9999, 0.3343, 0.0526], ["N", 0.0, 0.5, 0.0661], ["N", 0.1667, 0.8333, 0.0661], ["N", 0.0, 0.0, 0.0661], ["N", 0.1667, 0.3333, 0.0661], ["N", 0.3333, 0.6667, 0.0661], ["N", 0.3333, 0.1667, 0.0661], ["N", 0.5, 0.5, 0.0661], ["N", 0.6667, 0.8333, 0.0661], ["N", 0.5, 0.0, 0.0661], ["N", 0.6667, 0.3333, 0.0661], ["N", 0.8333, 0.6667, 0.0661], ["N", 0.8333, 0.1667, 0.0661], ["Ga", 0.0, 0.5, 0.1061], ["Ga", 0.1667, 0.8333, 0.1061], ["Ga", 0.0, 0.0, 0.1061], ["Ga", 0.1667, 0.3333, 0.1061], ["Ga", 0.3333, 0.6667, 0.1061], ["Ga", 0.3333, 0.1667, 0.1061], ["Ga", 0.5, 0.5, 0.1061], ["Ga", 0.6667, 0.8333, 0.1061], ["Ga", 0.5, 0.0, 0.1061], ["Ga", 0.6667, 0.3333, 0.1061], ["Ga", 0.8333, 0.6667, 0.1061], ["Ga", 0.8333, 0.1667, 0.1061], ["N", 0.1667, 0.6667, 0.1191], ["N", 0.3333, 1.0, 0.1191], ["N", 0.1667, 0.1667, 0.1191], ["N", 0.3333, 0.5, 0.1191], ["N", 0.5, 0.8333, 0.1191], ["N", 0.5, 0.3333, 0.1191], ["N", 0.6667, 0.6667, 0.1191], ["N", 0.8333, 1.0, 0.1191], ["N", 0.6667, 0.1667, 0.1191], ["N", 0.8333, 0.5, 0.1191], ["N", 0.0, 0.8333, 0.1191], ["N", 1.0, 0.3333, 0.1191], ["Ga", 0.1667, 0.6667, 0.1591], ["Ga", 0.3333, 1.0, 0.1591], ["Ga", 0.1667, 0.1667, 0.1591], ["Ga", 0.3333, 0.5, 0.1591], ["Ga", 0.5, 0.8333, 0.1591], ["Ga", 0.5, 0.3333, 0.1591], ["Ga", 0.6667, 0.6667, 0.1591], ["Ga", 0.8333, 1.0, 0.1591], ["Ga", 0.6667, 0.1667, 0.1591], ["Ga", 0.8333, 0.5, 0.1591], ["Ga", 0.0, 0.8333, 0.1591], ["Ga", 1.0, 0.3333, 0.1591], ["N", 0.0, 0.5, 0.1721], ["N", 0.1667, 0.8333, 0.1721], ["N", 0.0, 0.0, 0.1721], ["N", 0.1667, 0.3333, 0.1721], ["N", 0.3333, 0.6667, 0.1721], ["N", 0.3333, 0.1667, 0.1721], ["N", 0.5, 0.5, 0.1721], ["N", 0.6667, 0.8333, 0.1721], ["N", 0.5, 0.0, 0.1721], ["N", 0.6667, 0.3333, 0.1721], ["N", 0.8333, 0.6667, 0.1721], ["N", 0.8333, 0.1667, 0.1721], ["Ga", 0.0, 0.5, 0.2121], ["Ga", 0.1667, 0.8333, 0.2121], ["Ga", 0.0, 0.0, 0.2121], ["Ga", 0.1667, 0.3333, 0.2121], ["Ga", 0.3333, 0.6667, 0.2121], ["Ga", 0.3333, 0.1667, 0.2121], ["Ga", 0.5, 0.5, 0.2121], ["Ga", 0.6667, 0.8333, 0.2121], ["Ga", 0.5, 0.0, 0.2121], ["Ga", 0.6667, 0.3333, 0.2121], ["Ga", 0.8333, 0.6667, 0.2121], ["Ga", 0.8333, 0.1667, 0.2121], ["N", 0.1667, 0.6667, 0.2252], ["N", 0.3333, 1.0, 0.2252], ["N", 0.1667, 0.1667, 0.2252], ["N", 0.3333, 0.5, 0.2252], ["N", 0.5, 0.8333, 0.2252], ["N", 0.5, 0.3333, 0.2252], ["N", 0.6667, 0.6667, 0.2252], ["N", 0.8333, 1.0, 0.2252], ["N", 0.6667, 0.1667, 0.2252], ["N", 0.8333, 0.5, 0.2252], ["N", 0.0, 0.8333, 0.2252], ["N", 1.0, 0.3333, 0.2252], ["H", 0.3333, 1.0, 0.246], ["H", 0.1667, 0.1667, 0.246], ["H", 0.3333, 0.5, 0.246], ["H", 0.5, 0.8333, 0.246], ["H", 0.6667, 0.6667, 0.246], ["H", 0.6667, 0.1667, 0.246], ["H", 0.8333, 0.5, 0.246], ["H", 0.0, 0.8333, 0.246], ["H", 1.0, 0.3333, 0.246], ["N", 0.8255, 0.9919, 0.6552], ["O", 0.6742, 0.1924, 0.6573], ["Hf", 0.3156, 0.8352, 0.6379], ["O", 0.507, 0.3346, 0.6546], ["Sn", 0.7933, 0.1186, 0.8054], ["Sn", 0.5034, 0.1604, 0.939], ["O", 0.8184, 0.491, 0.9191], ["O", 0.5321, 0.3023, 0.8588], ["O", 0.6604, 0.9054, 0.817], ["O", 0.1747, 0.842, 0.6098], ["Sn", 0.8118, 0.8285, 0.6804], ["Sn", 0.3986, 0.3474, 0.8768], ["N", 0.9914, 0.8261, 0.6645], ["Sn", 0.9865, 0.5935, 0.8591], ["Sn", 0.6574, 0.7898, 0.7834], ["O", 0.7797, 0.9174, 0.7125], ["Sn", 0.0451, 0.935, 0.7723], ["Sn", 0.3156, 0.5627, 0.8511], ["N", 0.8341, 0.0074, 0.9119], ["Sn", 0.6523, 0.9652, 0.9343], ["N", 0.2093, 0.7638, 0.7103], ["Sn", 0.6606, 0.9835, 0.6346], ["Sn", 0.3272, 0.3308, 0.6333], ["N", 0.9578, 0.2034, 0.8326], ["Sn", 0.9118, 0.629, 0.7933], ["Sn", 0.2771, 0.7253, 0.7809], ["O", 0.8409, 0.5038, 0.7586], ["N", 0.5006, 0.0009, 0.6135], ["N", 0.0457, 0.0607, 0.743], ["Sn", 0.2219, 0.0658, 0.688], ["Sn", 0.6772, 0.5213, 0.6338], ["O", 0.6734, 0.8504, 0.9619], ["O", 0.4739, 0.334, 0.9145], ["O", 0.8223, 0.1598, 0.6106], ["O", 0.1438, 0.5593, 0.7569], ["O", 0.2989, 0.4688, 0.9124], ["O", 0.8673, 0.7019, 0.7078], ["Sn", 0.826, 0.3303, 0.9374], ["Hf", 0.989, 0.6769, 0.9304], ["O", 0.6561, 0.1341, 0.8311], ["O", 0.0023, 0.4845, 0.6103], ["O", 0.0052, 0.0011, 0.6081], ["Hf", 0.9662, 0.4077, 0.7447], ["N", 0.151, 0.3188, 0.6128], ["Sn", 0.3909, 0.5278, 0.7792], ["O", 0.3264, 0.0095, 0.9179], ["O", 0.0414, 0.2891, 0.7255], ["O", 0.939, 0.4828, 0.7047], ["N", 0.1186, 0.7865, 0.7824], ["O", 0.6326, 0.8164, 0.6108], ["N", 0.3313, 0.282, 0.7045], ["N", 0.4995, 0.4976, 0.9615], ["O", 0.4797, 0.847, 0.9133], ["O", 0.4653, 0.0198, 0.868], ["O", 0.9398, 0.496, 0.8174], ["Sn", 0.9878, 0.1559, 0.9375], ["Sn", 0.5006, 0.4657, 0.6946], ["Hf", 0.3342, 0.8554, 0.8945], ["N", 0.3203, 0.8347, 0.7141], ["Sn", 0.837, 0.3348, 0.6306], ["O", 0.8365, 0.1713, 0.9616], ["Sn", 0.0741, 0.1065, 0.8409], ["O", 0.0225, 0.0316, 0.9645], ["Hf", 0.8669, 0.0837, 0.735], ["O", 0.6714, 0.3355, 0.6107], ["O", 0.468, 0.5288, 0.8578], ["O", 0.7011, 0.6673, 0.9102], ["O", 0.0142, 0.8706, 0.9201], ["N", 0.8357, 0.7552, 0.7721], ["O", 0.1765, 0.1746, 0.9226], ["Sn", 0.6651, 0.5229, 0.939], ["O", 0.4152, 0.7636, 0.8607], ["O", 0.8166, 0.4748, 0.658], ["Sn", 0.0505, 0.3979, 0.8115], ["N", 0.6377, 0.6355, 0.6656], ["N", 0.9151, 0.2828, 0.7788], ["N", 0.6585, 0.1683, 0.9131], ["O", 0.6521, 0.4115, 0.7089], ["Hf", 0.8575, 0.8418, 0.8959], ["O", 0.9443, 0.6882, 0.8878], ["Sn", 0.5087, 0.9295, 0.8368], ["N", 0.1943, 0.2793, 0.864], ["Sn", 0.159, 0.4891, 0.6376], ["O", 0.9551, 0.722, 0.8304], ["N", 0.6612, 0.3341, 0.9599], ["O", 0.147, 0.6607, 0.6573], ["Sn", 0.1702, 0.0072, 0.943], ["N", 0.4564, 0.7301, 0.7664], ["O", 0.0032, 0.5108, 0.9586], ["Hf", 0.0057, 0.3071, 0.8763], ["O", 0.9793, 0.323, 0.6551], ["N", 0.14, 0.0324, 0.809], ["O", 0.1661, 0.6785, 0.9135], ["O", 0.5791, 0.5857, 0.7932], ["O", 0.1903, 0.7979, 0.8587], ["N", 0.2605, 0.5514, 0.8083], ["Sn", 0.3337, 0.3549, 0.9409], ["N", 0.8352, 0.6576, 0.6095], ["Sn", 0.7455, 0.596, 0.7392], ["Sn", 0.6407, 0.2194, 0.8726], ["O", 0.1416, 0.8302, 0.9613], ["O", 0.8426, 0.6587, 0.9608], ["O", 0.3464, 0.0087, 0.658], ["O", 0.5595, 0.5721, 0.7312], ["Sn", 0.9993, 0.1459, 0.6363], ["O", 0.9409, 0.9394, 0.8607], ["O", 0.7809, 0.2148, 0.7226], ["O", 0.16, 0.3386, 0.962], ["O", 0.8484, 0.357, 0.8679], ["Sn", 0.2024, 0.2579, 0.7351], ["N", 0.9976, 0.3333, 0.9175], ["O", 0.3599, 0.8919, 0.8093], ["O", 0.5236, 0.014, 0.961], ["O", 0.1717, 0.1574, 0.6547], ["N", 0.3282, 0.4923, 0.6579], ["O", 0.7686, 0.9945, 0.7703], ["Sn", 0.4944, 0.1643, 0.6338], ["O", 0.4847, 0.825, 0.6549], ["O", 0.342, 0.1659, 0.9629], ["N", 0.5019, 0.5018, 0.6121], ["O", 0.2755, 0.332, 0.7713], ["O", 0.3067, 0.6423, 0.9635], ["N", 0.1119, 0.4983, 0.8588], ["Hf", 0.186, 0.5286, 0.9353], ["Sn", 0.996, 0.8304, 0.6238], ["Sn", 0.9777, 0.646, 0.6803], ["O", 0.3539, 0.1855, 0.61], ["Sn", 0.4932, 0.657, 0.6375], ["O", 0.3143, 0.666, 0.6128], ["Sn", 0.169, 0.8757, 0.8241], ["Hf", 0.7487, 0.3198, 0.6939]]}, "structure_after_r2scan": {"lattice_angstrom": [[9.567, 5.524, 0.0], [-9.567, 5.524, 0.0], [0.0, 0.0, 48.979]], "sites_fractional": [["Ga", 0.0004, 0.4991, 0.5723], ["Ga", 0.1683, 0.834, 0.5718], ["Ga", 0.0004, 0.001, 0.5706], ["Ga", 0.1642, 0.3304, 0.5738], ["Ga", 0.3333, 0.6657, 0.5729], ["Ga", 0.3347, 0.1672, 0.572], ["Ga", 0.5019, 0.5007, 0.5738], ["Ga", 0.6632, 0.8287, 0.573], ["Ga", 0.5012, 0.9995, 0.5739], ["Ga", 0.6669, 0.3334, 0.5714], ["Ga", 0.8306, 0.6632, 0.5729], ["Ga", 0.8325, 0.1664, 0.5717], ["N", 0.1667, 0.6661, 0.56], ["N", 0.3354, 0.0005, 0.5598], ["N", 0.1685, 0.1673, 0.5593], ["N", 0.3324, 0.4982, 0.5605], ["N", 0.4985, 0.8328, 0.5598], ["N", 0.5016, 0.3345, 0.5594], ["N", 0.6661, 0.6661, 0.5593], ["N", 0.8302, 0.9981, 0.5599], ["N", 0.666, 0.1661, 0.5596], ["N", 0.8341, 0.4982, 0.5594], ["N", 0.9999, 0.832, 0.5597], ["N", 0.9996, 0.3317, 0.5594], ["Ga", 0.1669, 0.6665, 0.5198], ["Ga", 0.3342, 0.0004, 0.5199], ["Ga", 0.1675, 0.1676, 0.5196], ["Ga", 0.3334, 0.4997, 0.5204], ["Ga", 0.4997, 0.8334, 0.52], ["Ga", 0.5003, 0.3342, 0.5197], ["Ga", 0.6663, 0.6665, 0.5199], ["Ga", 0.8321, 0.9994, 0.5197], ["Ga", 0.6662, 0.1664, 0.5197], ["Ga", 0.8336, 0.4999, 0.5196], ["Ga", 0.9998, 0.8326, 0.5197], ["Ga", 0.0004, 0.3332, 0.5197], ["N", 0.0, 0.5, 0.5068], ["N", 0.1667, 0.8333, 0.5068], ["N", 0.0, 0.0, 0.5068], ["N", 0.1667, 0.3333, 0.5068], ["N", 0.3333, 0.6667, 0.5068], ["N", 0.3333, 0.1667, 0.5068], ["N", 0.5, 0.5, 0.5068], ["N", 0.6667, 0.8333, 0.5068], ["N", 0.5, 0.0, 0.5068], ["N", 0.6667, 0.3333, 0.5068], ["N", 0.8333, 0.6667, 0.5068], ["N", 0.8333, 0.1667, 0.5068], ["Ga", 0.0, 0.5, 0.4668], ["Ga", 0.1667, 0.8333, 0.4668], ["Ga", 0.0, 0.0, 0.4668], ["Ga", 0.1667, 0.3333, 0.4668], ["Ga", 0.3333, 0.6667, 0.4668], ["Ga", 0.3333, 0.1667, 0.4668], ["Ga", 0.5, 0.5, 0.4668], ["Ga", 0.6667, 0.8333, 0.4668], ["Ga", 0.5, 0.0, 0.4668], ["Ga", 0.6667, 0.3333, 0.4668], ["Ga", 0.8333, 0.6667, 0.4668], ["Ga", 0.8333, 0.1667, 0.4668], ["N", 0.1667, 0.6667, 0.4537], ["N", 0.3333, 1.0, 0.4537], ["N", 0.1667, 0.1667, 0.4537], ["N", 0.3333, 0.5, 0.4537], ["N", 0.5, 0.8333, 0.4537], ["N", 0.5, 0.3333, 0.4537], ["N", 0.6667, 0.6667, 0.4537], ["N", 0.8333, 1.0, 0.4537], ["N", 0.6667, 0.1667, 0.4537], ["N", 0.8333, 0.5, 0.4537], ["N", 0.0, 0.8333, 0.4537], ["N", 1.0, 0.3333, 0.4537], ["Ga", 0.1667, 0.6667, 0.4138], ["Ga", 0.3333, 1.0, 0.4138], ["Ga", 0.1667, 0.1667, 0.4138], ["Ga", 0.3333, 0.5, 0.4138], ["Ga", 0.5, 0.8333, 0.4138], ["Ga", 0.5, 0.3333, 0.4138], ["Ga", 0.6667, 0.6667, 0.4138], ["Ga", 0.8333, 1.0, 0.4138], ["Ga", 0.6667, 0.1667, 0.4138], ["Ga", 0.8333, 0.5, 0.4138], ["Ga", 0.0, 0.8333, 0.4138], ["Ga", 1.0, 0.3333, 0.4138], ["N", 0.0, 0.5, 0.4007], ["N", 0.1667, 0.8333, 0.4007], ["N", 0.0, 0.0, 0.4007], ["N", 0.1667, 0.3333, 0.4007], ["N", 0.3333, 0.6667, 0.4007], ["N", 0.3333, 0.1667, 0.4007], ["N", 0.5, 0.5, 0.4007], ["N", 0.6667, 0.8333, 0.4007], ["N", 0.5, 0.0, 0.4007], ["N", 0.6667, 0.3333, 0.4007], ["N", 0.8333, 0.6667, 0.4007], ["N", 0.8333, 0.1667, 0.4007], ["Ga", 0.0, 0.5, 0.3607], ["Ga", 0.1667, 0.8333, 0.3607], ["Ga", 0.0, 0.0, 0.3607], ["Ga", 0.1667, 0.3333, 0.3607], ["Ga", 0.3333, 0.6667, 0.3607], ["Ga", 0.3333, 0.1667, 0.3607], ["Ga", 0.5, 0.5, 0.3607], ["Ga", 0.6667, 0.8333, 0.3607], ["Ga", 0.5, 0.0, 0.3607], ["Ga", 0.6667, 0.3333, 0.3607], ["Ga", 0.8333, 0.6667, 0.3607], ["Ga", 0.8333, 0.1667, 0.3607], ["N", 0.1667, 0.6667, 0.3477], ["N", 0.3333, 1.0, 0.3477], ["N", 0.1667, 0.1667, 0.3477], ["N", 0.3333, 0.5, 0.3477], ["N", 0.5, 0.8333, 0.3477], ["N", 0.5, 0.3333, 0.3477], ["N", 0.6667, 0.6667, 0.3477], ["N", 0.8333, 1.0, 0.3477], ["N", 0.6667, 0.1667, 0.3477], ["N", 0.8333, 0.5, 0.3477], ["N", 0.0, 0.8333, 0.3477], ["N", 1.0, 0.3333, 0.3477], ["H", 0.3333, 1.0, 0.3268], ["H", 0.1667, 0.1667, 0.3268], ["H", 0.3333, 0.5, 0.3268], ["H", 0.5, 0.8333, 0.3268], ["H", 0.6667, 0.6667, 0.3268], ["H", 0.6667, 0.1667, 0.3268], ["H", 0.8333, 0.5, 0.3268], ["H", 0.0, 0.8333, 0.3268], ["H", 1.0, 0.3333, 0.3268], ["Ga", 0.0002, 0.5024, 0.9984], ["Ga", 0.1635, 0.8305, 0.9995], ["Ga", 0.9985, 0.0013, 0.0019], ["Ga", 0.167, 0.3355, 0.001], ["Ga", 0.3328, 0.6647, 0.9999], ["Ga", 0.3361, 0.1679, 0.0025], ["Ga", 0.5006, 0.501, 0.9995], ["Ga", 0.6647, 0.8327, 0.9991], ["Ga", 0.5021, 0.9978, 0.9994], ["Ga", 0.6643, 0.3322, 0.9991], ["Ga", 0.8337, 0.6671, 0.9991], ["Ga", 0.8316, 0.1654, 0.0006], ["N", 0.1644, 0.6662, 0.0127], ["N", 0.3331, 0.9972, 0.0123], ["N", 0.1688, 0.1689, 0.0137], ["N", 0.3338, 0.4992, 0.0137], ["N", 0.4977, 0.8317, 0.0131], ["N", 0.5012, 0.3336, 0.0139], ["N", 0.6683, 0.6678, 0.0126], ["N", 0.8321, 0.0006, 0.0135], ["N", 0.6661, 0.1663, 0.0131], ["N", 0.8333, 0.4992, 0.0123], ["N", 0.9987, 0.8335, 0.0131], ["N", 0.999, 0.3351, 0.0125], ["Ga", 0.1661, 0.6663, 0.0525], ["Ga", 0.3335, 0.9989, 0.0527], ["Ga", 0.1672, 0.1675, 0.0534], ["Ga", 0.334, 0.5001, 0.053], ["Ga", 0.4997, 0.8331, 0.0527], ["Ga", 0.501, 0.3342, 0.0532], ["Ga", 0.6672, 0.667, 0.0524], ["Ga", 0.8325, 0.9998, 0.0531], ["Ga", 0.6664, 0.1669, 0.0528], ["Ga", 0.8335, 0.4998, 0.0523], ["Ga", 0.9994, 0.8326, 0.0529], ["Ga", 0.9998, 0.3342, 0.0526], ["N", 0.0, 0.5, 0.0661], ["N", 0.1667, 0.8333, 0.0661], ["N", 0.0, 0.0, 0.0661], ["N", 0.1667, 0.3333, 0.0661], ["N", 0.3333, 0.6667, 0.0661], ["N", 0.3333, 0.1667, 0.0661], ["N", 0.5, 0.5, 0.0661], ["N", 0.6667, 0.8333, 0.0661], ["N", 0.5, 0.0, 0.0661], ["N", 0.6667, 0.3333, 0.0661], ["N", 0.8333, 0.6667, 0.0661], ["N", 0.8333, 0.1667, 0.0661], ["Ga", 0.0, 0.5, 0.1061], ["Ga", 0.1667, 0.8333, 0.1061], ["Ga", 0.0, 0.0, 0.1061], ["Ga", 0.1667, 0.3333, 0.1061], ["Ga", 0.3333, 0.6667, 0.1061], ["Ga", 0.3333, 0.1667, 0.1061], ["Ga", 0.5, 0.5, 0.1061], ["Ga", 0.6667, 0.8333, 0.1061], ["Ga", 0.5, 0.0, 0.1061], ["Ga", 0.6667, 0.3333, 0.1061], ["Ga", 0.8333, 0.6667, 0.1061], ["Ga", 0.8333, 0.1667, 0.1061], ["N", 0.1667, 0.6667, 0.1191], ["N", 0.3333, 1.0, 0.1191], ["N", 0.1667, 0.1667, 0.1191], ["N", 0.3333, 0.5, 0.1191], ["N", 0.5, 0.8333, 0.1191], ["N", 0.5, 0.3333, 0.1191], ["N", 0.6667, 0.6667, 0.1191], ["N", 0.8333, 1.0, 0.1191], ["N", 0.6667, 0.1667, 0.1191], ["N", 0.8333, 0.5, 0.1191], ["N", 0.0, 0.8333, 0.1191], ["N", 1.0, 0.3333, 0.1191], ["Ga", 0.1667, 0.6667, 0.1591], ["Ga", 0.3333, 1.0, 0.1591], ["Ga", 0.1667, 0.1667, 0.1591], ["Ga", 0.3333, 0.5, 0.1591], ["Ga", 0.5, 0.8333, 0.1591], ["Ga", 0.5, 0.3333, 0.1591], ["Ga", 0.6667, 0.6667, 0.1591], ["Ga", 0.8333, 1.0, 0.1591], ["Ga", 0.6667, 0.1667, 0.1591], ["Ga", 0.8333, 0.5, 0.1591], ["Ga", 0.0, 0.8333, 0.1591], ["Ga", 1.0, 0.3333, 0.1591], ["N", 0.0, 0.5, 0.1721], ["N", 0.1667, 0.8333, 0.1721], ["N", 0.0, 0.0, 0.1721], ["N", 0.1667, 0.3333, 0.1721], ["N", 0.3333, 0.6667, 0.1721], ["N", 0.3333, 0.1667, 0.1721], ["N", 0.5, 0.5, 0.1721], ["N", 0.6667, 0.8333, 0.1721], ["N", 0.5, 0.0, 0.1721], ["N", 0.6667, 0.3333, 0.1721], ["N", 0.8333, 0.6667, 0.1721], ["N", 0.8333, 0.1667, 0.1721], ["Ga", 0.0, 0.5, 0.2121], ["Ga", 0.1667, 0.8333, 0.2121], ["Ga", 0.0, 0.0, 0.2121], ["Ga", 0.1667, 0.3333, 0.2121], ["Ga", 0.3333, 0.6667, 0.2121], ["Ga", 0.3333, 0.1667, 0.2121], ["Ga", 0.5, 0.5, 0.2121], ["Ga", 0.6667, 0.8333, 0.2121], ["Ga", 0.5, 0.0, 0.2121], ["Ga", 0.6667, 0.3333, 0.2121], ["Ga", 0.8333, 0.6667, 0.2121], ["Ga", 0.8333, 0.1667, 0.2121], ["N", 0.1667, 0.6667, 0.2252], ["N", 0.3333, 1.0, 0.2252], ["N", 0.1667, 0.1667, 0.2252], ["N", 0.3333, 0.5, 0.2252], ["N", 0.5, 0.8333, 0.2252], ["N", 0.5, 0.3333, 0.2252], ["N", 0.6667, 0.6667, 0.2252], ["N", 0.8333, 1.0, 0.2252], ["N", 0.6667, 0.1667, 0.2252], ["N", 0.8333, 0.5, 0.2252], ["N", 0.0, 0.8333, 0.2252], ["N", 1.0, 0.3333, 0.2252], ["H", 0.3333, 1.0, 0.246], ["H", 0.1667, 0.1667, 0.246], ["H", 0.3333, 0.5, 0.246], ["H", 0.5, 0.8333, 0.246], ["H", 0.6667, 0.6667, 0.246], ["H", 0.6667, 0.1667, 0.246], ["H", 0.8333, 0.5, 0.246], ["H", 0.0, 0.8333, 0.246], ["H", 1.0, 0.3333, 0.246], ["N", 0.8249, 0.9975, 0.6558], ["O", 0.6728, 0.1867, 0.6571], ["Hf", 0.317, 0.8316, 0.6377], ["O", 0.5039, 0.3279, 0.6548], ["Sn", 0.7943, 0.1123, 0.8071], ["Sn", 0.5013, 0.1557, 0.9388], ["O", 0.8168, 0.4841, 0.9194], ["O", 0.5425, 0.3078, 0.86], ["O", 0.6629, 0.9014, 0.8206], ["O", 0.1724, 0.8429, 0.6104], ["Sn", 0.8048, 0.8304, 0.6817], ["Sn", 0.4047, 0.349, 0.8768], ["N", 0.9927, 0.8502, 0.6666], ["Sn", 0.9935, 0.5881, 0.8596], ["Sn", 0.6556, 0.7798, 0.7874], ["O", 0.7605, 0.917, 0.7125], ["Sn", 0.0354, 0.9226, 0.7724], ["Sn", 0.3181, 0.5619, 0.8503], ["N", 0.8267, 0.9931, 0.9134], ["Sn", 0.6468, 0.9564, 0.9348], ["N", 0.278, 0.7786, 0.7191], ["Sn", 0.6631, 0.9875, 0.6348], ["Sn", 0.3309, 0.33, 0.6336], ["N", 0.9716, 0.2106, 0.8313], ["Sn", 0.911, 0.6141, 0.7942], ["Sn", 0.2776, 0.7181, 0.7814], ["O", 0.8336, 0.493, 0.7594], ["N", 0.5044, 0.0028, 0.613], ["N", 0.0271, 0.0466, 0.7435], ["Sn", 0.211, 0.0486, 0.6869], ["Sn", 0.6819, 0.5222, 0.6361], ["O", 0.6633, 0.8404, 0.9628], ["O", 0.4714, 0.3276, 0.915], ["O", 0.8255, 0.1655, 0.6107], ["O", 0.132, 0.5352, 0.7607], ["O", 0.2991, 0.4643, 0.9133], ["O", 0.8419, 0.7024, 0.7096], ["Sn", 0.8249, 0.3241, 0.9375], ["Hf", 0.986, 0.6723, 0.9303], ["O", 0.6593, 0.1329, 0.8323], ["O", 0.003, 0.4823, 0.6103], ["O", 0.0033, 0.001, 0.6084], ["Hf", 0.9539, 0.3956, 0.744], ["N", 0.1553, 0.3184, 0.6127], ["Sn", 0.3975, 0.5217, 0.7752], ["O", 0.324, 0.0044, 0.9182], ["O", 0.0247, 0.2739, 0.7252], ["O", 0.9154, 0.4526, 0.7069], ["N", 0.1155, 0.7761, 0.7831], ["O", 0.6391, 0.8209, 0.6107], ["N", 0.3205, 0.2638, 0.7055], ["N", 0.4971, 0.4908, 0.9617], ["O", 0.4744, 0.8403, 0.9139], ["O", 0.4671, 0.0194, 0.8691], ["O", 0.9684, 0.4955, 0.8171], ["Sn", 0.9833, 0.1487, 0.9371], ["Sn", 0.4842, 0.4579, 0.6967], ["Hf", 0.3307, 0.8498, 0.8945], ["N", 0.3811, 0.8513, 0.7105], ["Sn", 0.8399, 0.3399, 0.6324], ["O", 0.834, 0.1654, 0.962], ["Sn", 0.0787, 0.1052, 0.8407], ["O", 0.0206, 0.0276, 0.9646], ["Hf", 0.8479, 0.0761, 0.7368], ["O", 0.6732, 0.334, 0.6109], ["O", 0.4721, 0.5328, 0.86], ["O", 0.7006, 0.6593, 0.9105], ["O", 0.0094, 0.8656, 0.9201], ["N", 0.8284, 0.7425, 0.775], ["O", 0.1727, 0.1684, 0.9227], ["Sn", 0.6624, 0.515, 0.9393], ["O", 0.417, 0.7623, 0.8612], ["O", 0.8121, 0.4702, 0.6588], ["Sn", 0.0628, 0.3874, 0.8035], ["N", 0.636, 0.6378, 0.6658], ["N", 0.8992, 0.2616, 0.7775], ["N", 0.658, 0.1637, 0.9134], ["O", 0.6387, 0.4076, 0.7101], ["Hf", 0.8532, 0.8343, 0.8956], ["O", 0.9451, 0.6811, 0.8882], ["Sn", 0.5074, 0.9288, 0.8376], ["N", 0.2001, 0.2754, 0.8645], ["Sn", 0.1643, 0.4891, 0.6371], ["O", 0.951, 0.7062, 0.8315], ["N", 0.6586, 0.3275, 0.9601], ["O", 0.1715, 0.6587, 0.6543], ["Sn", 0.167, 0.0026, 0.9427], ["N", 0.4606, 0.7293, 0.7681], ["O", 0.0006, 0.5035, 0.959], ["Hf", 0.0189, 0.3133, 0.8758], ["O", 0.986, 0.3231, 0.6546], ["N", 0.1366, 0.0233, 0.8094], ["O", 0.1663, 0.68, 0.9155], ["O", 0.568, 0.5721, 0.7962], ["O", 0.1893, 0.7965, 0.8594], ["N", 0.2672, 0.5455, 0.8084], ["Sn", 0.3304, 0.3486, 0.9412], ["N", 0.8382, 0.6594, 0.6109], ["Sn", 0.7315, 0.5877, 0.7415], ["Sn", 0.6457, 0.2178, 0.8728], ["O", 0.1372, 0.8279, 0.9618], ["O", 0.8386, 0.6518, 0.9613], ["O", 0.3441, 0.0061, 0.6576], ["O", 0.5291, 0.5428, 0.7364], ["Sn", 0.0003, 0.1468, 0.6369], ["O", 0.9417, 0.9416, 0.8612], ["O", 0.7574, 0.1983, 0.724], ["O", 0.1586, 0.3336, 0.9624], ["O", 0.8543, 0.3545, 0.8677], ["Sn", 0.1846, 0.2398, 0.7348], ["N", 0.9956, 0.3252, 0.9176], ["O", 0.3597, 0.8894, 0.8102], ["O", 0.5207, 0.0103, 0.9614], ["O", 0.1734, 0.1587, 0.6548], ["N", 0.3313, 0.4902, 0.6577], ["O", 0.7599, 0.9823, 0.7727], ["Sn", 0.4955, 0.1623, 0.6337], ["O", 0.4897, 0.8262, 0.6542], ["O", 0.3387, 0.1607, 0.963], ["N", 0.5077, 0.5014, 0.6126], ["O", 0.2431, 0.3302, 0.771], ["O", 0.3038, 0.6356, 0.9638], ["N", 0.1294, 0.5106, 0.8662], ["Hf", 0.1849, 0.5249, 0.9352], ["Sn", 0.9951, 0.833, 0.6264], ["Sn", 0.0011, 0.6699, 0.6884], ["O", 0.3552, 0.184, 0.6098], ["Sn", 0.4974, 0.6576, 0.6375], ["O", 0.3253, 0.6662, 0.6113], ["Sn", 0.1656, 0.8674, 0.824], ["Hf", 0.7326, 0.3109, 0.6953]]}, "definitions": "The barrier for holes is the channel's valence edge less the insulator's, and that for electrons is the insulator's conduction edge less the channel's. By our own rule, the glass's valence edge passes over one filled level for every 20 anions, which in oxides usually puts it 0.2 to 0.7 eV under the highest, and with nitrogen can put it further. Its conduction edge passes over up to as many empty levels that are spread over fewer than ten atoms.", "notes_on_the_results": {"known_limit": "Against 12 measured cases on GaN and SiC, ten of this method's conduction edges were within about 0.8 eV, as often high as low. MgO's was about 3 eV too low, and that of an oxide of Al and Ti 1.5 eV too high. So a change in the barrier for electrons between insulators was no better than predicting none. "}, "run_times": ["r²SCAN and HSE06 on the channel's crystal (4 atoms): 11 s on 16 vCPUs (Intel Xeon).", "melt, quench and vibrations of the glass with PET-MAD, 6 runs (110 atoms): 2,010 to 2,147 s each on 4 vCPUs (AMD EPYC).", "r²SCAN relaxation of the glass in the DFT code, 6 runs (110 atoms): 217 to 1,774 s each on 16 vCPUs (AMD EPYC, Intel Xeon).", "levels of the glass in the DFT code, once with HSE06 and twice with dielectric-dependent PBE0, 6 runs (110 atoms): 431 to 950 s each on 16 vCPUs (AMD EPYC, Intel Xeon).", "melt and quench of the insulator on the channel with PET-MAD, 10 runs (299 atoms): 1,138 to 5,496 s each on 16 vCPUs (AMD EPYC, Intel Xeon).", "r²SCAN relaxation of the stack in the DFT code, 10 runs (389 atoms): 470 to 986 s each on 16 vCPUs (AMD EPYC, Intel Xeon)."]}